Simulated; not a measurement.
{"formula": "P2Se", "space_group": "P2_1/m", "property": "relaxed structure and formation energy", "method": {"name": "r²SCAN+rVV10", "program": "dft", "known_error": "On layered crystals in our tests, it missed measured formation enthalpies by 0.08 eV per atom and volumes by 1.9% on average. Its competing phases and elements may have used any of our builds. Put on one zero, their energies agreed within 0.13 meV per atom in nine of ten, but about one magnetic run in fifty ended in another state."}, "notes": ["A learned potential took the relaxation's first steps, and DFT finished it. No distortion of lower symmetry was looked for, except any that an order of spins or orbitals brings, so the crystal may be unstable against one.", "The hull is built from a list of measured and predicted phases of these elements, in the same method. Most of those were relaxed by a learned potential and then loosely by DFT, which in a few left the potential's cell as it was.", "A label such as P1 counts that element's sites, in the structure's order.", "Our list of phases has no other structure of this formula, so none was compared."], "caution": "Some of these results are doubtful; see the notes after them.", "values": {"formation_energy_eV_per_atom": -0.016, "energy_above_hull_meV_per_atom": 38, "cohesive_energy_eV_per_atom": 3.28, "band_gap_eV": 0.31, "gap_is_direct": false, "least_direct_gap_eV": 0.58, "density_g_per_cm3": 3.67, "volume_Å3_per_atom": 21.27, "magnetic_order": "none", "dimensions_of_bonding": 2, "is_polar": false, "nearest_neighbours_Å": {"P–P": 2.25, "P–Se": 2.32}, "neighbours": {"P1": "3 P (1 at 2.25 and 2 at 2.63 Å) and 2 Se at 2.32 Å", "P2": "3 P (1 at 2.25 and 2 at 2.26 Å)", "Se": "2 P at 2.32 Å (94° apart)"}, "lowest_mixture_of_other_formulas": [{"formula": "PSe", "space_group": "P2_1/c", "share_of_atoms": 0.667, "formation_energy_eV_per_atom": -0.082, "structure_is_from": "the Materials Project"}, {"formula": "P", "share_of_atoms": 0.333}], "energy_above_that_mixture_meV_per_atom": 38}, "structure": {"cell": {"a": 5.281, "b": 3.391, "c": 7.474, "beta": 107.5}, "sites": [["P", "2e", -0.1186, 0.25, 0.367], ["P", "2e", 0.4683, 0.25, 0.3952], ["Se", "2e", 0.189, 0.25, 0.8541]], "relaxed_in": "r²SCAN+rVV10", "before_relaxation": {"source": "a calculated one from the Alexandria database", "space_group": "P2_1/m", "cell": {"a": 7.293, "b": 3.329, "c": 8.129, "beta": 105.32}, "sites": [["P", "2e", 0.0347, 0.25, 0.4176], ["P", "2e", 0.7363, 0.25, 0.2451], ["Se", "2e", 0.2161, 0.25, 0.9372]]}}, "notes_on_the_results": {"notes": ["With a gap as narrow as this crystal's, r²SCAN+rVV10 can put the wrong valley lowest, as it does in Ge.", "The crystal's relaxation moved far from the starting structure.", "The strongest bonds, judged by their lengths, form layers, and the shortest contact between those is Se–Se at 3.76 Å.", "The formation energy is relative to black P (measured enthalpies usually start from red P or else from white P, which lies higher) and trigonal Se.", "No moments survive from a start with parallel spins.", "The band gap is indirect, from the zone-boundary point k = (0.5, 0, −0.5) to a point near k = (0.43, 0.1, 0.19). The least direct gap lies at the zone-boundary point k = (0.5, 0, −0.5). Here k is in the reciprocal axes of the conventional cell.", "In r²SCAN+rVV10, a gap as narrow as this crystal's is often half the real one, or less."]}, "run_times": {"relaxation_and_ground_state": ["The learned potential PET-MAD, first guess at the structure, which DFT may not use (6 atoms): 9 s on 4 vCPUs (Intel Xeon).", "r²SCAN+rVV10 single point (6 atoms, 48 k-points, spin-polarised): 7 s on 4 vCPUs (AMD EPYC).", "r²SCAN+rVV10 relaxation (6 atoms, 48 k-points, 20 steps): 20 s on 4 vCPUs (AMD EPYC).", "r²SCAN+rVV10 relaxation, 2 runs (6 atoms): 9 s (140 k-points, 9 steps) and 10 s (288 k-points, 7 steps) on 16 vCPUs (Intel Xeon).", "r²SCAN+rVV10 single point with band energies (6 atoms, 180 k-points, bands at 272 k-points): 6 s on 16 vCPUs (AMD EPYC).", "r²SCAN+rVV10 single point with band energies (6 atoms, 180 k-points, bands at 43 k-points): 10 s on 4 vCPUs (AMD EPYC).", "Together these used 9.7 vCPU-minutes."]}}